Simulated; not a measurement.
{"step": "CH3NCH2* → CH3NCH* + H*", "face": "θ-CuAl₂(101)", "about": "Part of a network of reactions for the thermal atomic layer deposition of CuAl2 on itself. The slab was cut from the crystal at rev-vdW-DF2's lattice (a = 6.044, c = 4.870 Å), and is 6.3 Å thick, with its lowest 42% of atoms held and Al and Cu outermost. In rev-vdW-DF2 its surface energy is 20% above that of the lowest face that was tried, (001), at chemical potentials midway between those of the film's equilibria with its two neighbouring solids. In rev-vdW-DF2's tests of this slab with Cl, CO and an adatom, a finer k-mesh than the energies' moved an energy of adsorption by up to 0.03 eV (2.5%), a wider cell (where the site was the same) by 0.01 eV (1.1%), and more held layers by 0.11 eV (10.4%), where the percentages are of those energies' mean size. By rev-vdW-DF2's static energies this ending would take up more Al even at the film's Al-poor limit, so a lone fragment here binds to a face that would probably be partly covered. The film is taken to be this form of the crystal, though it may grow in another, or be amorphous.", "method": "Plane-wave PAW DFT in our DFT code. rev-vdW-DF2 made the structures and vibrations, from starts that learned potentials proposed, and r²SCAN+rVV10, optB88-vdW and RPBE are single points on those structures. optB88-vdW is close kin to rev-vdW-DF2, so their agreement shows little, and RPBE has no dispersion, so it binds large fragments too weakly. A star marks what is adsorbed. Each fragment is alone in its cell on a clean face, where a film that grows is crowded and rough. Energies are electronic, with no zero-point energy unless they say so. The slab is Al48Cu24, with its lowest 30 atoms held, in a cell of 1.41 nm² by 22.5 Å, with a dipole correction. Its k-mesh is 2×2 shifted for structures and 3×3 shifted for energies, which are extrapolated from a Gaussian smearing of 0.2 eV. Each energy had a search for lower electronic states. rev-vdW-DF2's also tested for a magnet, and the other methods have spin only where it found one. Wavenumbers are with the slab held still, so by the reduced mass the stretch of a bond to one of its atoms is too low, by up to about half where that atom is much the lighter. Reactants and products are each at their lowest found, and apart, from runs that aren't among those timed here. Free molecules and solids were relaxed in rev-vdW-DF2 too, in cells and meshes of their own, and each method has one cutoff for them and the slab. Atoms count as bonded within 1.22 times the sum of their covalent radii plus 0.1 Å, and hollows of different stacking aren't told apart.", "search": "The learned potential PET-MAD began 18 scans and 40 guesses with the bonds half made, and refined the lowest, which it also tried at 24 other places. Another learned potential climbed from 32 copies of the lowest tops. DFT tried 4 of the lowest paths, and a lower one may exist. Moves between sites and conformers are taken to be faster than the step. One calculator jumped between all these structures, which is the likely cause of any warning on its trajectory's energy.", "known_errors": ["Against 15 barriers of small molecules on Ru, Rh, Ir and NiAl, derived from measurements (three are those of functionals that match molecular beams, one of them RPBE), the mean absolute error was 0.41 eV (46% of the mean size) in rev-vdW-DF2, 0.50 (55%) in r²SCAN+rVV10, 0.35 (39%) in optB88-vdW and 0.16 (18%) in RPBE. On average rev-vdW-DF2 put the 7 from the gas 0.56 eV (77%) too low, the 5 splittings on the surface 0.29 eV (31%) too low and the 3 recombinations 0.28 eV (22%) too high. In rev-vdW-DF2, 29 differences between them of over 0.2 eV (0.87 on average) were 58% off, and 86% had the right sign. So rev-vdW-DF2 missed our pass mark (0.2 eV and 25%, with differences under 50% off and 85% right in sign). RPBE met it. Trends between faces are barely tested. No measured case had a halogen, a precursor or a large ligand, or was on Mo or a silicide.", "A random 162 steps were searched again on PET-MAD alone, about three times as hard and from another seed. In rev-vdW-DF2 its top was over 0.1 eV lower (about 14% of a typical barrier) in 24, and that much higher in 11. Only 10 of the lower ones were converged saddles that lead to the products, and those were at most 0.5 eV lower.", "As a test of the program alone, VASP made r²SCAN+rVV10 single points on the same structures for 1099 steps of smaller fragments without spin. Its barriers differed from our DFT code's by a mean 0.004 eV (0.6% of their mean size), and by at most 0.03."], "outcome": "The top is a saddle that was converged on DFT's forces, with a negative curvature along its mode. DFT relaxations from its two sides gave the structures before and after it. Those could stop at 0.05 eV/Å, so either may be a shelf and no true minimum.", "top_above_the_reactants_eV": {"rev-vdW-DF2": 1.08, "r²SCAN+rVV10": 1.05, "optB88-vdW": 1.15, "RPBE": 0.99, "range": "0.16 eV, 15% of their mean size (0.10 eV without RPBE)"}, "top_above_the_free_molecule_eV": {"rev-vdW-DF2": -0.5, "r²SCAN+rVV10": -0.73, "optB88-vdW": -0.5, "RPBE": 0.3, "range": "1.03 eV, 203% of their mean size (0.23 eV without RPBE)", "signs": "differ, but only by RPBE's"}, "reaction_energy_eV": {"rev-vdW-DF2": 0.31, "r²SCAN+rVV10": 0.16, "optB88-vdW": 0.34, "RPBE": 0.23, "range": "0.18 eV, 69% of their mean size (0.18 eV without RPBE)", "signs": "agree"}, "rates": {"about": "By transition-state theory, at kT/h over the highest in free energy of the top and the two sides, with no tunnelling, diffusion or count of equivalent paths. Where two fragments meet, a constant is per site, and is to be multiplied by both coverages. The adsorbate's atoms vibrate harmonically on a rigid slab, with imaginary modes and those under 50 cm⁻¹ raised to that, which understates the entropy of what is loosely bound.", "°C": [200, 300, 400], "forward": {"rev-vdW-DF2_zero_point_change_to_the_top_eV": -0.19, "rev-vdW-DF2_prefactor_over_the_top_at_300_°C_per_s": "5.1e+13", "log10_rate_constant_per_s": {"rev-vdW-DF2": [4.1, 5.9, 7.1], "r²SCAN+rVV10": [4.4, 6.1, 7.3], "optB88-vdW": [3.3, 5.2, 6.6], "RPBE": [5.1, 6.7, 7.8], "range": [1.8, 1.5, 1.2], "range_without_RPBE": [1.1, 0.9, 0.7]}}, "backward": {"rev-vdW-DF2_zero_point_change_to_the_top_eV": -0.06, "rev-vdW-DF2_prefactor_over_the_top_at_300_°C_per_s": "1.1e+13", "log10_rate_constant_per_s": {"rev-vdW-DF2": [5.4, 6.8, 7.8], "r²SCAN+rVV10": [4.0, 5.6, 6.8], "optB88-vdW": [5.0, 6.4, 7.5], "RPBE": [5.5, 6.9, 7.8], "range": [1.5, 1.3, 1.0], "range_without_RPBE": [1.4, 1.2, 1.0]}}, "from_the_gas": {"about": "Of an ideal gas that is trapped at every collision, and then either leaves or takes this step, on 15 sites a nm².", "collisions_per_site_and_s_at_10_Pa": [12000.0, 11000.0, 10000.0], "log10_chance_per_collision": {"rev-vdW-DF2": [0.0, 0.0, -0.1], "r²SCAN+rVV10": [0.0, 0.0, 0.0], "optB88-vdW": [0.0, 0.0, -0.1], "RPBE": [-6.3, -5.9, -5.5], "range": [6.3, 5.9, 5.5], "range_without_RPBE": [0.0, 0.0, 0.1]}}}, "in_rev-vdW-DF2": {"apart": {"CH3NCH2*": "C to 1 Al; N to 1 Al and 1 Cu", "CH3NCH*": "C to 1 Al and 1 Cu; N to 1 Al", "H*": "H to 1 Al and 1 Cu"}, "along_the_path": {"before": {"eV_against_the_top_on_the_structures_mesh": -0.99, "parting_C1–H2_Å": 1.11, "bonded": "C to 1 Al; N to 1 Al and 1 Cu"}, "top": {"eV_against_the_top_on_the_structures_mesh": 0.0, "parting_C1–H2_Å": 1.6, "bonded": "C to 1 Al and 1 Cu; H to 1 Al and 1 Cu; N to 1 Al"}, "after": {"eV_against_the_top_on_the_structures_mesh": -0.76, "parting_C1–H2_Å": 3.94, "bonded": "C to 1 Al and 1 Cu; H to 1 Al and 1 Cu; N to 1 Al and 1 Cu"}}, "at_the_top": {"bonds_to_the_slab_Å": {"C1–Al(s)": [2.05], "C1–Cu(s)": [2.29], "H2–Cu(s)": [1.79], "H2–Al(s)": [1.89], "N4–Al(s)": [1.9]}, "own_bonds_Å": {"C1–H3": 1.11, "C1–N4": 1.36, "N4–C5": 1.47, "C5–H6": 1.1, "C5–H7": 1.1, "C5–H8": 1.1}, "bader_charge_e": -1.32, "bader_charges_e": {"C1": -0.14, "H2": -0.21, "H3": 0.03, "N4": -1.38, "C5": 0.32, "H6": 0.02, "H7": 0.02, "H8": 0.02}, "work_function_eV": {"clean": 4.6, "with_it": 4.17}, "d_band_centre_of_the_bonded_atoms_when_clean_eV": -3.3, "largest_move_of_a_slab_atom_Å": 0.39, "wavenumbers_cm-1": "883i 46 121 177 196 241 319 380 618 710 889 960 1074 1098 1111 1260 1267 1398 1433 1441 2916 2928 2979 3017", "structure_Å": "C1 0.00 0.00 1.10; H2 0.91 1.26 0.75; H3 0.55 -0.35 1.99; N4 -1.29 0.37 1.34; C5 -1.73 0.51 2.73; H6 -2.83 0.60 2.77; H7 -1.43 -0.37 3.32; H8 -1.29 1.41 3.19; Al(s) 0.94 0.08 -0.72; Cu(s) -1.00 -1.56 -0.25; Cu(s) 1.91 2.38 -0.22; Al(s) -2.32 0.97 -0.14"}}, "notes": ["No barrier was sought between the gas and its adsorbed state."], "run_times": ["a search for a fragment's poses with the learned potential PET-MAD (80 atoms): 335 s on 16 vCPUs (Intel Xeon).", "a search for a step's saddles with the learned potential PET-MAD (80 atoms): 829 s on 16 vCPUs (AMD EPYC).", "rev-vdW-DF2 search for a saddle and its ends in our DFT code, with the learned potential PET-MAD choosing the steps, 2 runs (80 atoms): 993 to 1,593 s each on 16 vCPUs (Intel Xeon).", "rev-vdW-DF2 relaxation of a slab in our DFT code (72 atoms): 53 s on 16 vCPUs (Intel Xeon).", "rev-vdW-DF2 single point on a slab in our DFT code, with a search for lower electronic states, 3 runs (72 to 80 atoms): 18 to 280 s each on 16 vCPUs (AMD EPYC, Intel Xeon).", "r²SCAN+rVV10 single point on a slab in our DFT code, with a search for lower electronic states, 2 runs (72 to 80 atoms): 152 to 177 s each on 16 vCPUs (Intel Xeon).", "optB88-vdW single point on a slab in our DFT code, with a search for lower electronic states, 2 runs (72 to 80 atoms): 28 to 58 s each on 16 vCPUs (AMD EPYC).", "RPBE single point on a slab in our DFT code, with a search for lower electronic states, 2 runs (72 to 80 atoms): 21 to 66 s each on 16 vCPUs (AMD EPYC, Intel Xeon).", "searches for saddles and their ends with a learned potential, and not DFT (80 atoms): 12 s on one shared H100.", "rev-vdW-DF2 force constants of an adsorbate by finite differences in our DFT code, 2 runs (80 atoms): 339 to 895 s each on 16 vCPUs (Intel Xeon)."]}